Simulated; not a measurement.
{"formula": "C", "space_group": "Fd-3m", "property": "the electronic and static permittivities, Born charges and optical vibrations at Γ", "method": {"name": "the dielectric response, starting from the crystal as relaxed in LDA", "program": "our DFT code", "run_in": "LDA", "as_run": ["Our DFT code calculated the response to a field and the vibrations at Γ by perturbation theory in LDA, for the relaxed crystal."], "by_quantity": ["birefringence: LDA, of the electrons alone, at long wavelengths; in size", "refractive index: LDA, of the electrons alone, at long wavelengths"], "in_general": "Perturbation theory gives the electronic permittivity and, except in most magnets, the Born charges. Where it can't take the ground state's functional, another stands in. Harmonic vibrations give the ions' part. Against measurements, r²SCAN's electronic permittivity was typically 5% off (HSE06's 2%), at worst 31% high or 66% low, and the top frequency 3%. Across 120 crystals, r²SCAN's static permittivity was typically 4% off below 20, and 21% above. Our DFT code gives the electrons' response and force constants. A repeat uses VASP. Our own scripts take slopes where runs give only forces or Berry phases, impose symmetry and sum rules, find the modes, and apply Gonze and Lee's formulas."}, "notes": ["Our DFT code calculated the response to a field and the vibrations at Γ by perturbation theory in LDA, for the relaxed crystal.", "The Born charges are zero by symmetry."], "values": {"electronic_permittivity": 5.77, "static_permittivity": 5.8, "refractive_index": 2.401, "birefringence": 0, "lowest_optical_vibration_at_Γ_in_cm⁻¹": 1323, "highest_vibration_at_Γ_without_the_longitudinal_shift_in_cm⁻¹": 1323, "highest_vibration_at_Γ_with_the_longitudinal_shift_in_cm⁻¹": 1323}, "structure": {"origin_choice": 2, "cell": {"a": 3.532}, "sites": [["C", "8a", 0.125, 0.125, 0.125]], "relaxed_in": "LDA", "starting_structure": "a measured one from the Crystallography Open Database"}, "notes_on_the_results": {"notes": ["Electronic permittivity ε∞, with the ions held: 5.77. Well below the gap and above the vibrations, the mean gives a refractive index of 2.401.", "No vibration is polar, so the static permittivity is the same.", "Optical vibrations at Γ in cm⁻¹: 1323 (×3)."]}, "run_times": {"this_calculation": ["Our DFT code, LDA DFPT Γ-point phonons, permittivity and Born charges with their ground state (2 atoms, 9×9×9 k-mesh, 10×10×10 k-mesh for the field's response in a reduced basis): 3 s on 4 vCPUs (Intel Xeon)."]}}